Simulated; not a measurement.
{"formula": "V2Mo2C3", "space_group": "C2/m", "property": "orbital make-up of the electronic states", "method": {"name": "r²SCAN, with Löwdin's projections of the states", "program": "our DFT code", "known_error": "In our tests on 61 crystals, our DFT code and VASP agreed within 0.05 eV on a centre and 1 point on a share nine times in ten, but another choice of orbitals often changes a share by 10 to 60% of itself, and typically moves a centre by 0.1 eV, or by 0.3 for an early metal's d and 0.7 for a metal's p."}, "notes": ["Our DFT code projects the states on free atoms' orbitals, made orthogonal by Löwdin's method, and our own script averages over energy, so counts and shares are approximate.", "A shell's centre is the mean energy of the middle 80% of its filled states, over all its element's atoms, and its marks are the means around their 10% and 90% points. Its count includes its share of the bonds, so a formally empty shell has one too.", "Energies are from the Fermi level, and states are counted down to −17 eV. A shell may have gaps between its marks, so its centre is a mean and needn't be a level. Weight in a distant band can pull a mark far out, and the centre too.", "Densities of states are of both spins, and are converged to about 5%, except beside narrow peaks and in dips. Those at the Fermi level are averaged over about 0.1 eV, so beside a steep edge they take in its tail.", "The rest of the states lies in shells that aren't named, such as most elements' outer s, or in no orbital, as between the atoms. Most metals' empty p shells aren't projected on, so their neighbours' counts and shares take in part of that weight."], "values": {"filled_shells": {"V 3d": {"electrons_per_atom": 3.8, "centre_eV": -3.45, "lower_mark_eV": -7.9, "upper_mark_eV": -0.6}, "Mo 4d": {"electrons_per_atom": 5.1, "centre_eV": -3.8, "lower_mark_eV": null, "upper_mark_eV": -0.8}, "C 2p": {"electrons_per_atom": 3.2, "centre_eV": -5.19, "lower_mark_eV": -7.0, "upper_mark_eV": -3.0}}, "states_at_the_fermi_level_per_eV_per_atom": 0.5, "mean_states_per_eV_per_atom_in_ranges_from_the_fermi_level": {"−1.5 to 0 eV": 0.4, "−0.3 to 0 eV": 0.46, "0 to 0.3 eV": 0.5, "0 to 1.5 eV": 0.91}, "shares_at_the_fermi_level_percent": {"V 3d": 51, "Mo 4d": 40, "C 2p": 6, "the rest": 3}, "states_at_the_fermi_level_per_eV_per_atom_of_its_element": {"V 3d": 0.89, "Mo 4d": 0.69, "C 2p": 0.073}}, "structure": {"cell": {"a": 9.755, "b": 2.971, "c": 5.173, "beta": 99.17}, "sites": [["V", "4i", 0.3721, 0, 0.1112], ["Mo", "4i", 0.128, 0, 0.3694], ["C", "2a", 0, 0, 0], ["C", "4i", 0.25, 0, 0.7588]], "relaxed_in": "r²SCAN", "starting_structure": "a calculated one from the Alexandria database"}, "ground_state": {"method": "r²SCAN", "program": "our DFT code", "energy_above_hull_meV_per_atom": 63, "magnetic_order": "none"}, "notes_on_the_results": {"notes": ["Part of Mo 4d lies far down, among the s bands, which pull its lower mark down to −8.7 eV, so that isn't given as a value.", "Within 1.5 eV of the Fermi level the density of states, per eV and atom and averaged over about 0.1 eV, is highest (1.34) at +1.40 eV. Within 1.5 eV of the Fermi level it is lowest (0.32) at −1.15 eV."]}, "run_times": {"this_property": ["Our DFT code, r²SCAN single point with density of states (7 atoms, 1,008 k-points, 6,877-point k-mesh for the density of states): 35 s on 16 vCPUs (AMD EPYC)."]}}